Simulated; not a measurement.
{"formula": "PtSe2", "space_group": "P-3m1", "property": "optical response and colour of a metal", "method": {"name": "r²SCAN+rVV10", "program": "dft", "known_error": "In our tests on 21 metals, its reflectance near 633 nm missed the measured one by 4 percentage points in the median, but by 19 to 28 in copper, TiN and AuAl₂, and in an earlier test by 38 in VN."}, "notes": ["The spectrum is that of independent particles, without local fields or spin–orbit coupling. The free electrons' damping isn't calculated, but taken as 0.1 eV. The transitions between bands are smeared by 0.1 eV, and their lifetimes, which would smooth peaks and dips, are left out.", "A reflectance is a flat surface's at normal incidence, and the colour is that of its mirror reflection in daylight. They and ε are means over polarisations. The film is free-standing and has that mean ε, and the sunlight is AM1.5G. The sphere is far smaller than the wavelength, and a value for a range is a mean over photon energy. The dip is the lowest clear local minimum from 390 to 750 nm, and its place is only rough.", "Local fields would change ε most for light polarised perpendicular to its layers."], "caution": "Some of these results are doubtful; see the notes after them.", "values": {"unscreened_plasma_energy_of_free_electrons_eV": null, "polarisation_of_plasmon_and_onset": "none, as they are those of the mean ε", "lowest_plasmon_eV": null, "interband_onset_eV": 0.42, "reflectance_percent": {"450 nm": 52, "550 nm": 47, "633 nm": 47, "650 nm": 48}, "permittivity_at_633_nm": {"ε1": 7.7, "ε2": 20}, "dip_in_reflectance": {"wavelength_nm": 580, "reflectance_percent": 47}, "interband_ε2": {"0.5 eV": 2.1, "0.75 eV": 4.8, "1 eV": 11, "1.25 eV": 26, "1.5 eV": 34, "2 eV": 19, "3 eV": 20, "5 eV": 4.7}, "colour_CIELAB": {"L*": 74, "a*": 2, "b*": -5, "C*": 5}, "sunlight_absorbed_by_an_opaque_piece_percent": 48, "daylight_through_a_10_nm_film_percent": 23, "width_of_hyperbolic_range_eV": 0.0, "absorption_of_a_small_sphere_in_water_um2_per_um3": {"400 to 700 nm": 11, "700 to 1350 nm": 3.2}, "mean_interband_ε2_from_800_to_2500_nm": 16}, "structure": {"cell": {"a": 3.729, "c": 5.271}, "sites": [["Pt", "1a", 0, 0, 0], ["Se", "2d", "1/3", "2/3", 0.2464]], "relaxed_in": "r²SCAN+rVV10", "starting_structure": "a measured one from the Crystallography Open Database"}, "measured": ["The measured plasma energy is 1.09 eV, in the basal plane, at 10 K, from infrared reflectivity, on a single crystal (Lee et al., arXiv:2610.30978, 2026)."], "ground_state": {"method": "r²SCAN+rVV10", "program": "dft", "energy_above_hull_meV_per_atom": 0, "magnetic_order": "none"}, "notes_on_the_results": {"notes": ["In this method it is a semimetal, whose few free carriers depend on how the Fermi level is smeared. Their plasma energy comes out about 0.9 eV (0.9 across c and 1.0 along c), which is too rough to count as a value, and the plasmon gets none either.", "Up to 8 eV, the mean ε₂ of the transitions between bands has local peaks of 35 at 1.4 eV, 7.4 at 5.3 eV and 7.2 at 6.3 eV. It first reaches 1 at 0.42 eV.", "At 633 nm, by axis, ε is 8.3 + 24i across c and 6.4 + 10i along c. Depending on the polarisation, it reflects 53% across c and 37% along c, a contrast of 16 points.", "Between 0.5 and 5 eV, a small sphere of it in water absorbs with its most prominent peak at 4.28 eV, where its cross-section for each volume is 71 μm² per μm³ and ε is −2.4 + 5.5i for the polarisation that absorbs most. The sphere's plasmon needs ε₁ near −3.5 and a small ε₂.", "From 3.87 eV to 4.82 eV, ε₁ is negative for one polarisation and positive for another, and that is the widest of several such stretches. But to count as hyperbolic it has to be larger in size than ε₂ in both, and no such range is 0.05 eV wide. Within that stretch it comes nearest at 4.35 eV, where ε is −1.9 + 5.4i across c and 1.1 + 3.2i along c."]}, "run_times": {"this_property": ["r²SCAN+rVV10 single point with independent-particle optics (3 atoms, 1,176 k-points, 24 empty bands): 7.2 min on 4 vCPUs (AMD EPYC)."]}}